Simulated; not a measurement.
{"formula": "MgSi", "space_group": "Cmcm", "property": "relaxed structure and formation energy", "method": {"name": "r²SCAN", "program": "dft", "known_error": "On alloys and other crystals with few anions or none in our tests, it missed measured formation enthalpies by 0.05 eV per atom and volumes by 1.5% on average. Its competing phases and elements may have used any of our builds. Put on one zero, their energies agreed within 0.13 meV per atom in nine of ten, but about one magnetic run in fifty ended in another state."}, "notes": ["A learned potential took the relaxation's first steps, and DFT finished it. No distortion of lower symmetry was looked for, except any that an order of spins or orbitals brings, so the crystal may be unstable against one.", "The hull is built from a list of measured and predicted phases of these elements, in the same method. Most of those were relaxed by a learned potential and then loosely by DFT, which in a few left the potential's cell as it was.", "The states at the Fermi level are averaged over about 0.1 eV.", "The formation energy is relative to hcp Mg and diamond Si."], "values": {"formation_energy_eV_per_atom": -0.009, "energy_above_hull_meV_per_atom": 144, "cohesive_energy_eV_per_atom": 3.2, "band_gap_eV": 0.0, "states_at_fermi_level_per_eV_per_atom": 0.31, "unenhanced_sommerfeld_coefficient_mJ_per_K2_per_mol_of_atoms": 0.73, "density_g_per_cm3": 2.34, "volume_Å3_per_atom": 18.57, "magnetic_order": "none", "dimensions_of_bonding": 3, "is_polar": false, "nearest_neighbours_Å": {"Si–Si": 2.39, "Mg–Si": 2.75}, "neighbours": {"Mg": "7 Si (1 at 2.75, 4 at 2.83 and 2 at 3.03 Å) and 6 Mg (4 at 3.42 and 2 at 3.45 Å)", "Si": "2 Si at 2.39 Å (100° apart) and 7 Mg (1 at 2.75, 4 at 2.83 and 2 at 3.03 Å)"}, "lowest_mixture_of_other_formulas": [{"formula": "Mg2Si", "space_group": "Fm-3m", "share_of_atoms": 0.75, "formation_energy_eV_per_atom": -0.204, "structure_is_from": "the Materials Project"}, {"formula": "Si", "share_of_atoms": 0.25}], "energy_above_that_mixture_meV_per_atom": 144}, "structure": {"cell": {"a": 4.087, "b": 9.963, "c": 3.648}, "sites": [["Mg", "4c", 0, 0.1469, 0.25], ["Si", "4c", 0, 0.4226, 0.25]], "relaxed_in": "r²SCAN", "before_relaxation": {"source": "a calculated one from the Open Quantum Materials Database", "space_group": "Cmcm", "cell": {"a": 4.081, "b": 10.066, "c": 3.651}, "sites": [["Mg", "4c", 0, 0.1474, 0.25], ["Si", "4c", 0, 0.4222, 0.25]]}}, "notes_on_the_results": {"notes": ["Another structure of this formula, one built by analogy with a form of SrSi, in space group Pnma, lies 28 meV per atom below the crystal. That structure has a formation energy of −0.037 eV per atom and 18.9 Å³ per atom, and is listed with 8 atoms in its primitive cell. On its own mesh of k-points, that structure's gap is zero in r²SCAN.", "No moments survive from a start with parallel spins."]}, "run_times": {"relaxation_and_ground_state": ["The learned potential PET-MAD, first guess at the structure, which DFT may not use (4 atoms): 15 s on 4 vCPUs (Intel Xeon).", "r²SCAN single point, 3 runs (4 atoms): from 8 s (448 k-points, light settings) to 13 s (120 k-points, spin-polarised) on 4 vCPUs (Intel Xeon), summing to 32 s.", "r²SCAN relaxation (4 atoms, 480 k-points, 8 steps): 13 s on 4 vCPUs (Intel Xeon).", "r²SCAN relaxation (4 atoms, 2,816 k-points, 7 steps): 17 s on 16 vCPUs (AMD EPYC).", "r²SCAN single point with band energies (4 atoms, 576 k-points, bands at 462 k-points): 13 s on 4 vCPUs (Intel Xeon).", "Together these used 9.4 vCPU-minutes."]}}